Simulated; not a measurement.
{"series": "Capture at the levels of Si_Al–Si_Al in α-Al₂O₃", "what_changes": "the charge", "about": "These values are gathered from the members' own records, and the series may have further members that aren't given here. A pair of members is compared in the methods that have both. The methods disagree on it if two put it in opposite orders, each by more than any stated margin, and it's otherwise too close to tell if one is within that margin. Signs are counted likewise. A percentage is null where the mean size is within the margin. Agreement between methods doesn't show that they're right.", "quantities": [{"quantity": "the level above the valence band, in eV", "methods_and_checks": ["DFT, in supercells of 120 to 224 sites, with the screened hybrid HSE06, r²SCAN with 1/ε∞ of exact exchange (DD-r²SCAN), the middle-range hybrid HISS and plain r²SCAN. Each has its own band edges and its own curves, along the line between the two charges' minima. A small v is a vacancy. HSE06's levels passed their lab check, missing 55 measured ones, mostly in Si, Ge and GaN, by 0.13 eV on average (10% of the gap), while HISS's and r²SCAN's failed it. HSE06's differences within a host missed by 0.14 eV, nearly their own mean size, its only three in oxides were about 0.4 eV too shallow, and no gate oxide or silicon nitride was checked."], "members": [{"member": "(+2/+1)", "note": "+1 is never the stable charge. Its own record has further notes.", "HSE06": 6.86, "DD-r²SCAN": 7.89, "HISS": 7.58, "r²SCAN": 5.98}, {"member": "(-1/-2)", "note": "-1 is never the stable charge. Its own record has further notes. In Si_Al–Si_Al(-1), Si has left its site. In Si_Al–Si_Al(-2), Si has left its site.", "HSE06": 6.25, "DD-r²SCAN": 7.57, "HISS": 7.06, "r²SCAN": 5.61}], "agreement": {"margin": 0.03, "all methods": {"on_each_member's_sign": {"disagree": 0}, "on_each_pair's_order": {"disagree": 0}}, "DD-r²SCAN against HSE06": {"on_each_member's_sign": {"disagree": 0}, "on_each_pair's_order": {"disagree": 0}, "mean_difference": 1.17, "mean_absolute_difference_as_percent_of_the_mean_size": 17.9, "mean_absolute_difference_in_changes_between_members_as_percent_of_their_mean_size": 47.5}, "HISS against HSE06": {"on_each_member's_sign": {"disagree": 0}, "on_each_pair's_order": {"disagree": 0}, "mean_difference": 0.765, "mean_absolute_difference_as_percent_of_the_mean_size": 11.7, "mean_absolute_difference_in_changes_between_members_as_percent_of_their_mean_size": 14.8}, "r²SCAN against HSE06": {"on_each_member's_sign": {"disagree": 0}, "on_each_pair's_order": {"disagree": 0}, "mean_difference": -0.76, "mean_absolute_difference_as_percent_of_the_mean_size": 11.6, "mean_absolute_difference_in_changes_between_members_as_percent_of_their_mean_size": 39.3}}}, {"quantity": "the mean of the two charges' relaxation energies, in eV", "methods_and_checks": ["DFT, in supercells of 120 to 224 sites, with the screened hybrid HSE06, r²SCAN with 1/ε∞ of exact exchange (DD-r²SCAN), the middle-range hybrid HISS and plain r²SCAN. Each has its own band edges and its own curves, along the line between the two charges' minima. A small v is a vacancy. These missed their lab check: 20 in HSE06, mostly in GaN, were too large by 0.17 eV on average (53% of their mean), as an offset and not a factor, though changes within a host were good to 28%."], "members": [{"member": "(+2/+1)", "note": "+1 is never the stable charge. Its own record has further notes. HSE06's, DD-r²SCAN's, HISS's and r²SCAN's rest on an extended curve.", "HSE06": 2.54, "DD-r²SCAN": 2.92, "HISS": 2.93, "r²SCAN": 2.44}, {"member": "(-1/-2)", "note": "-1 is never the stable charge. Its own record has further notes. In Si_Al–Si_Al(-1), Si has left its site. In Si_Al–Si_Al(-2), Si has left its site.", "HSE06": 2.09, "DD-r²SCAN": 2.27, "HISS": 2.31, "r²SCAN": 2.06}], "agreement": {"margin": 0.03, "all methods": {"on_each_member's_sign": {"disagree": 0}, "on_each_pair's_order": {"disagree": 0}}, "DD-r²SCAN against HSE06": {"on_each_member's_sign": {"disagree": 0}, "on_each_pair's_order": {"disagree": 0}, "mean_difference": 0.28, "mean_absolute_difference_as_percent_of_the_mean_size": 12.1, "mean_absolute_difference_in_changes_between_members_as_percent_of_their_mean_size": 44.4}, "HISS against HSE06": {"on_each_member's_sign": {"disagree": 0}, "on_each_pair's_order": {"disagree": 0}, "mean_difference": 0.305, "mean_absolute_difference_as_percent_of_the_mean_size": 13.2, "mean_absolute_difference_in_changes_between_members_as_percent_of_their_mean_size": 37.8}, "r²SCAN against HSE06": {"on_each_member's_sign": {"disagree": 0}, "on_each_pair's_order": {"disagree": 0}, "mean_difference": -0.065, "mean_absolute_difference_as_percent_of_the_mean_size": 2.8, "mean_absolute_difference_in_changes_between_members_as_percent_of_their_mean_size": 15.6}}}, {"quantity": "the classical barrier to capturing an electron, in eV, where the level is in the gap and the curves give one under 2.5", "methods_and_checks": ["DFT, in supercells of 120 to 224 sites, with the screened hybrid HSE06, r²SCAN with 1/ε∞ of exact exchange (DD-r²SCAN), the middle-range hybrid HISS and plain r²SCAN. Each has its own band edges and its own curves, along the line between the two charges' minima. A small v is a vacancy. These missed their lab check: half of 16 in HSE06 were 0.12 to 2.3 eV where the measured activation energy is under 0.09, so a high one doesn't show that the real capture is slow."], "members": [{"member": "(+2/+1)", "note": "+1 is never the stable charge. Its own record has further notes. HSE06's, DD-r²SCAN's, HISS's and r²SCAN's rest on an extended curve.", "DD-r²SCAN": 0.05}, {"member": "(-1/-2)", "note": "-1 is never the stable charge. Its own record has further notes. In Si_Al–Si_Al(-1), Si has left its site. In Si_Al–Si_Al(-2), Si has left its site.", "HSE06": 0.01, "DD-r²SCAN": 0.01, "HISS": 0.0, "r²SCAN": 0.04}]}, {"quantity": "the classical barrier to capturing a hole, in eV, where the level is in the gap and the curves give one under 2.5", "methods_and_checks": ["DFT, in supercells of 120 to 224 sites, with the screened hybrid HSE06, r²SCAN with 1/ε∞ of exact exchange (DD-r²SCAN), the middle-range hybrid HISS and plain r²SCAN. Each has its own band edges and its own curves, along the line between the two charges' minima. A small v is a vacancy. These missed their lab check: half of 16 in HSE06 were 0.12 to 2.3 eV where the measured activation energy is under 0.09, so a high one doesn't show that the real capture is slow."], "members": [{"member": "(+2/+1)", "note": "+1 is never the stable charge. Its own record has further notes. HSE06's is over 2.5."}, {"member": "(-1/-2)", "note": "-1 is never the stable charge. Its own record has further notes. In Si_Al–Si_Al(-1), Si has left its site. In Si_Al–Si_Al(-2), Si has left its site. HSE06's is over 2.5. r²SCAN's rests on an extended curve."}]}]}